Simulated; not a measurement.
{"formula": "LiPbVO5", "space_group": "C2/c", "property": "spin–orbit splittings at the band edges", "method": {"name": "r²SCAN with spin–orbit coupling", "program": "dft", "known_error": "In our tests on 11 semiconductors with no atom heavier than tellurium, r²SCAN's split-off energies were typically 5% under the measured ones (in Carrier and Wei, arXiv:cond-mat/0403409), while its gaps are usually too narrow, and its spin splittings have had only one test against measurement (Sakano et al., arXiv:1205.3005)."}, "notes": ["The bands, and so the gap, were made self-consistent with spin–orbit coupling, with no atom moved.", "The crystal has an inversion, which with time reversal keeps every level twofold, so no band's spins are split.", "Coordinates of k are in the reciprocal axes of the conventional cell.", "The remaining notes are on the crystal's structure and ground state.", "The gap in r²SCAN is typically 20 to 30% too narrow, by our tests."], "structure": {"cell": {"a": 7.977, "b": 8.506, "c": 7.541, "beta": 118.42}, "sites": [["Li", "4e", 0, 0.3178, 0.25], ["Pb", "4a", 0, 0, 0], ["V", "4e", 0, 0.6302, 0.25], ["O", "4e", 0, 0.0962, 0.25], ["O", "8f", 0.0008, 0.2545, 0.9351], ["O", "8f", 0.1861, 0.4991, 0.343]], "relaxed_in": "r²SCAN", "starting_structure": "a calculated one from the Alexandria database"}, "values": {"r²SCAN_gap_without_the_coupling_eV": 1.98, "r²SCAN_gap_with_the_coupling_eV": 2.0, "valence_top_at": "Γ", "conduction_bottom_at": "zone-boundary point k = (0, 1, 0)", "valence_spin_splitting_meV": 0, "valence_spin_splitting_coefficient_α_eV_Å": 0, "conduction_spin_splitting_meV": 0, "conduction_spin_splitting_coefficient_α_eV_Å": 0}, "ground_state": {"method": "r²SCAN", "program": "dft", "energy_above_hull_meV_per_atom": 62, "magnetic_order": "none"}, "notes_on_the_results": {"notes": ["Without the coupling, neither edge is a threefold level that lies clear of the other bands, so no split-off energy is given."]}, "run_times": {"this_property": ["r²SCAN+SOC single point with band energies (16 atoms, 45 k-points, with a search for the band edges over many further k-points): 7 s on 16 vCPUs (AMD EPYC)."]}}